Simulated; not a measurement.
{"material": "amorphous Si₈₃Al₁₇ oxide", "family": "silicate, aluminate and oxynitride glasses", "design": {"Al": 17, "Mg": 0, "Sr": 0, "La": 0, "Y": 0, "Sc": 0, "Ta": 0, "Ti": 0, "nitrogen": 0}, "nominal_atomic_percent": {"Si": 28.47, "Al": 5.83, "O": 65.69}, "method": "A learned potential (a NEP fitted to r²SCAN) cooled 16 melts of about 401 atoms from 4030 K at 7 K/ps in LAMMPS. Anions were kept from pairing in the melts, and any percentage of N in the name is of the anions. The densities and neighbours are the potential's, at 300 K, over the 16 that stayed amorphous. The mean coordination counts the anions around a cation, which lie within 2.4 Å of Al and 2.1 Å of Si. The neighbours are counted in the same way. The rest are means over small cells, which the potential quenched faster. r²SCAN in the DFT code relaxed the atoms without spin, in a cell whose volume the potential had set, and HSE06 was run on the result. A gap lies between a cell's highest filled and lowest empty levels at Γ, so tail and defect states count. The formation energy is from the elements' crystals and O₂ and N₂ molecules, with no correction. The quench is many orders of magnitude faster than any real melt's, and the glass has no hydrogen or pores, so a deposited film may be denser or lighter. This composition may crystallise or unmix when it is really melted.", "check_against_measurements": {"summary": "This method's density was compared with 56 measurements on bulk silicate, aluminate and oxynitride glasses, of which 23 were new after the potential's last refit. It was 4% low on average and 11% low at worst, in the only glass with Ta, and a change between two glasses was off by 3.7% (root mean square). Only one glass had Ti, and every one with nitrogen also had Mg, Sr, Sc, Y or La. The number density is the same quantity over the known mean mass, so it has the same errors. No deposited film was compared, and nor was any gap, formation energy or coordination number.", "properties": {"density": {"bar": "met", "least_change_taken_as_resolved": "8%"}, "number density": {"bar": "met", "least_change_taken_as_resolved": "8%"}}}, "density_g_per_cm3": {"mean": 2.255, "standard_error": 0.011}, "atoms_per_nm3": {"mean": 67.631, "standard_error": 0.331}, "mean_coordination": {"mean": 4.01, "standard_error": 0.002}, "formation_energy_ev_per_atom": {"mean": -2.934, "standard_error": 0.008}, "r2scan_gap_ev": {"mean": 4.941, "standard_error": 0.152}, "hse06_gap_ev": {"mean": 6.05, "standard_error": 0.16}, "each_glass_density_g_per_cm3": [2.234, 2.243, 2.258, 2.305, 2.288, 2.259, 2.275, 2.303, 2.297, 2.289, 2.212, 2.288, 2.229, 2.133, 2.238, 2.23], "neighbours": {"Al": {"O": {"number": 4.053, "distance_angstrom": 1.792}}, "Si": {"O": {"number": 4.001, "distance_angstrom": 1.626}}}, "small_cells": {"asked": 6, "relaxed": 6, "with_hse06": 6, "whose_relaxation_ended_early": 0, "with_crystalline_order": 0}, "run_times": ["a learned potential's quench at 7 K/ps in LAMMPS, 4 melts to a run, 4 runs (400 to 402 atoms): 3,629 to 4,315 s each on 4 vCPUs (AMD EPYC).", "a learned potential's quench of 6 small cells in LAMMPS (79 atoms): 252 s on 4 vCPUs (AMD EPYC).", "r²SCAN relaxation, 6 runs (79 to 81 atoms): 21 to 43 s each on 16 vCPUs (AMD EPYC, Intel Xeon).", "r²SCAN single point, 6 runs (79 to 81 atoms): 6 to 11 s each on 16 vCPUs (AMD EPYC, Intel Xeon).", "HSE06 single point, 6 runs (79 to 81 atoms): 14 to 33 s each on 16 vCPUs (AMD EPYC, Intel Xeon)."]}